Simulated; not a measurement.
{"formula": "V4InAlN2", "space_group": "P-6m2", "property": "Bader charges", "method": {"name": "r²SCAN, with Bader's analysis of the density", "program": "our DFT code", "known_error": "In our tests on over 100 crystals, our DFT code's and VASP's mean charges of an element differed by 0.01 e in the median, and by about 0.3 e at most, in perchlorates, where our DFT code's match a calculation with all the electrons."}, "notes": ["Sites are numbered by element in the order of the structure's list, and are given only where an element's atoms differ by 0.05 e or more.", "A Bader charge is not an oxidation state: in a salt it's usually smaller, and in an alloy it also counts how the atoms share the space.", "Our own script averages the atoms' charges, and gives any maximum of the density on a bond between two like atoms of a non-metal or metalloid to those atoms.", "Electrons between the atoms, as in an electride, count as an atom's unless the density has a maximum there.", "The remaining notes are on the crystal's structure and ground state.", "r²SCAN can give a metal moments that are too large, or that the real one lacks, and can choose the wrong order."], "caution": "The crystal's structure or ground state is in some doubt; see the notes after the results.", "structure": {"cell": {"a": 2.923, "c": 13.467}, "sites": [["V", "2g", 0, 0, 0.3397], ["V", "2h", "1/3", "2/3", 0.1753], ["In", "1a", 0, 0, 0], ["Al", "1d", "1/3", "2/3", 0.5], ["N", "2i", "2/3", "1/3", 0.257]], "relaxed_in": "r²SCAN", "starting_structure": "a calculated one from the Open Quantum Materials Database"}, "values": {"mean_charges_e": {"V": 1.04, "In": -0.5, "Al": -0.19, "N": -1.73}, "charges_of_unlike_sites_e": {"V1": 0.95, "V2": 1.12}, "mean_basin_volumes_Å3": {"V": 10.7, "In": 20.6, "Al": 16.5, "N": 10.0}}, "ground_state": {"method": "r²SCAN", "program": "our DFT code", "energy_above_hull_meV_per_atom": 95, "magnetic_order": "antiferromagnetic"}, "notes_on_the_results": {"notes": ["The remaining notes are on the crystal's structure and ground state.", "In its magnetic order, a distortion strains the crystal by up to 0.3% and shifts atoms by up to 0.03 Å, which is averaged out in the structure that is given."]}, "run_times": {"this_property": ["Our DFT code, r²SCAN single point with Bader charges (16 atoms, 600 k-points, spin-polarised): 3.2 min on 16 vCPUs (Intel Xeon)."]}}